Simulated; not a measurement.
{"formula": "KNaSmNbO5", "space_group": "P4/nmm", "property": "dielectric response", "method": {"name": "r²SCAN perturbation theory, at 0 K", "program": "our DFT code", "known_error": "In our tests against measurements, in r²SCAN, electronic permittivities under 5, in transition metals' compounds, were typically 10% off (4 crystals), and static ones under 20 were 4% off (85, mostly measured at room temperature); in oxides with 4f in the core, three electronic ones were within 7% and four static ones under 30 were 1 to 22% off."}, "notes": ["The indices and the reflectance, at normal incidence, hold well below the gap and above the vibrations, and the polarisability is by Clausius and Mossotti's relation. A single permittivity is a mean over directions, and the single index and the reflectance follow from the mean electronic permittivity. The principal indices are listed lowest first, and the birefringence is their spread.", "Tensors have x along a and y in the plane of a and b, and a Born tensor is that of the atom at its site's listed position, with a row for each direction of the field. An element's sites are numbered in the structure's order.", "The listed frequencies are harmonic, at Γ and transverse, with each degenerate set given once. Stability away from Γ wasn't calculated.", "The remaining notes are on the crystal's structure and ground state.", "Sm is calculated as trivalent, with its 4f electrons held in the core, so their moment and levels are left out. Its PAW file is pslibrary's, regenerated with an added f projector that was set by agreement with VASP.", "Sm's empty 4f level may really lie below the conduction band, and narrow the gap.", "The gap in r²SCAN is usually too narrow, unless a real 4f level lies inside it."], "structure": {"origin_choice": 2, "cell": {"a": 5.685, "c": 8.23}, "sites": [["K", "2a", 0.75, 0.25, 0], ["Na", "2c", 0.25, 0.25, 0.2413], ["Sm", "2b", 0.75, 0.25, 0.5], ["Nb", "2c", 0.25, 0.25, 0.7414], ["O", "2c", 0.25, 0.25, 0.9651], ["O", "8j", 0.0186, 0.0186, 0.6692]], "relaxed_in": "r²SCAN", "starting_structure": "a calculated one from the Materials Project"}, "values": {"static_permittivity": 13.1, "electronic_permittivity": 3.37, "ionic_permittivity": 9.73, "refractive_index": 1.84, "principal_refractive_indices": [1.798, 1.855, 1.855], "birefringence": 0.057, "reflectance_below_the_gap": 0.087, "electronic_polarisability_Å3_per_formula_unit": 14.0, "static_permittivity_tensor": [[12.9, 0, 0], [0, 12.9, 0], [0, 0, 13.6]], "electronic_permittivity_tensor": [[3.44, 0, 0], [0, 3.44, 0], [0, 0, 3.23]], "born_charges_e": [{"site": "K", "mean": 1.21, "tensor": [[1.17, 0, 0], [0, 1.17, 0], [0, 0, 1.3]]}, {"site": "Na", "mean": 1.2, "tensor": [[1.21, 0, 0], [0, 1.21, 0], [0, 0, 1.18]]}, {"site": "Sm", "mean": 3.82, "tensor": [[4.01, 0, 0], [0, 4.01, 0], [0, 0, 3.42]]}, {"site": "Nb", "mean": 4.34, "tensor": [[4.78, 0, 0], [0, 4.78, 0], [0, 0, 3.46]]}, {"site": "O1", "mean": -1.83, "tensor": [[-1.12, 0, 0], [0, -1.12, 0], [0, 0, -3.25]]}, {"site": "O2", "mean": -2.18, "tensor": [[-2.51, -0.3, -0.64], [-0.3, -2.51, -0.64], [-0.33, -0.33, -1.53]]}], "infrared_active_frequencies_cm-1": [78, 104, 156, 175, 203, 246, 260, 285, 359, 403, 591, 722, 806], "permittivity_that_each_adds": [2.47, 0.02, 3.12, 0.1, 0.23, 0.25, 0.65, 0.19, 1.64, 0.3, 0.58, 0.14, 0.06], "other_optical_frequencies_cm-1": [67, 94, 114, 129, 134, 145, 160, 189, 200, 239, 241, 278, 283, 360, 395, 442, 483, 501, 540, 554, 603, 744, 805], "highest_polar_longitudinal_frequency_cm-1": 845}, "ground_state": {"method": "r²SCAN", "program": "our DFT code", "energy_above_hull_meV_per_atom": 0, "magnetic_order_without_4f_moments": "none"}, "notes_on_the_results": {"notes": ["Of the 9.73 that the ions add to the mean permittivity, 3.12 comes from the vibration at 156 cm⁻¹ (kinetic energy 35% O, 27% Sm, 20% Nb and 17% K), 2.47 from that at 78 cm⁻¹ (87% K) and 1.64 from that at 359 cm⁻¹ (68% O and 32% Nb). The polar vibrations' mean frequency, weighted by what each adds and taken over inverse squares, is 130 cm⁻¹.", "The lowest optical vibration's kinetic energy is 90% K and 10% Sm, and the highest one's 94% O.", "The structure's symmetry forbids piezoelectricity."]}, "run_times": {"this_property": ["Our DFT code, r²SCAN DFPT Γ-point phonons, permittivity and Born charges with their ground state (18 atoms, 36 k-points): 3.0 min on 16 vCPUs (AMD EPYC)."]}}